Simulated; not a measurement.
{"formula": "Zr6TiIn5", "space_group": "P2/m", "property": "electric field gradients and quadrupole couplings", "method": {"name": "r²SCAN", "program": "dft", "known_error": "In our tests on 74 crystals, none a known magnet or with a U, 83 quadrupole couplings lay typically 10% from the measured ones, but small ones can be far off, and in four salts with nearly degenerate d orbitals Fe's Mössbauer splittings were mostly 1.6 to 3 times too large."}, "notes": ["The gradients are for atoms at rest. Vzz is the tensor's principal value of largest size. A coupling is the size of eQVzz/h, for the isotope's tabulated quadrupole moment Q (Stone, IAEA, INDC(NDS)-0833, 2021). A site's number counts its element's sites in the structure's order.", "Spin–orbit coupling is left out, which can move the gradients at and beside In. In our tests it moved some heavy elements' by next to nothing, and Bi's in Bi₂Se₃ by over half.", "The gradients are those of the magnetic state, whose order, uneven filling of the orbitals or slight distortion can give a site a gradient or an asymmetry that the structure's symmetry forbids. Where it makes a site's atoms differ, the largest is given. An NQR line leaves out the hyperfine field of that order, which would split it.", "The remaining notes are on the crystal's structure and ground state.", "r²SCAN can give a metal moments that are too large, or that the real one lacks, and can choose the wrong order."], "caution": "Some of these results are doubtful; see the notes after them.", "values": {"sites": {"Zr1": {"Vzz_1e21_V_per_m2": 4.65, "asymmetry": 0.3, "isotope": "91Zr", "quadrupole_coupling_size_MHz": 19.8, "highest_NQR_line_MHz": 5.83}, "Zr2": {"Vzz_1e21_V_per_m2": 5.21, "asymmetry": 0.39, "isotope": "91Zr", "quadrupole_coupling_size_MHz": 22.2, "highest_NQR_line_MHz": 6.47}, "Ti": {"Vzz_1e21_V_per_m2": 1.46, "asymmetry": 0.89, "isotope": "49Ti", "quadrupole_coupling_size_MHz": 8.75, "highest_NQR_line_MHz": 1.72}, "In1": {"Vzz_1e21_V_per_m2": 12.0, "asymmetry": 0.04, "Vzz_axis": "towards a neighbouring In", "isotope": "115In", "quadrupole_coupling_size_MHz": 224, "highest_NQR_line_MHz": 37.3}, "In2": {"Vzz_1e21_V_per_m2": -10.2, "asymmetry": 0.84, "Vzz_axis": "at 46° to its shortest bond (to Zr)", "isotope": "115In", "quadrupole_coupling_size_MHz": 190, "highest_NQR_line_MHz": 29.7}, "In3": {"Vzz_1e21_V_per_m2": -13.6, "asymmetry": 0.01, "Vzz_axis": "at 46° to its shortest bond (to Zr)", "isotope": "115In", "quadrupole_coupling_size_MHz": 254, "highest_NQR_line_MHz": 42.4}}}, "structure": {"cell": {"a": 5.365, "b": 6.33, "c": 7.714, "beta": 92.72}, "sites": [["Zr", "2i", 0, 0.2456, 0], ["Zr", "4o", 0.3409, 0.2478, 0.6698], ["Ti", "1d", 0.5, 0, 0], ["In", "1e", 0.5, 0.5, 0], ["In", "2m", 0.1699, 0, 0.328], ["In", "2n", 0.1617, 0.5, 0.3366]], "relaxed_in": "r²SCAN", "starting_structure": "a calculated one from the Alexandria database"}, "ground_state": {"method": "r²SCAN", "program": "dft", "energy_above_hull_meV_per_atom": 17, "magnetic_order": "antiferromagnetic"}, "notes_on_the_results": {"notes": ["By Löwdin's projections, In1's p orbital along the axis of Vzz holds 0.72 electrons, and the two across it 0.93 each on average; In2's p orbital along the axis of Vzz holds 0.94 electrons, and the two across it 0.78 each on average; In3's p orbital along the axis of Vzz holds 0.95 electrons, and the two across it 0.73 each on average. These counts move charge from anions to cations, so they compare only between sites with like neighbours, and to about 0.03 electron. In our tests such counts followed large changes of a gradient, but not always those of about 10%.", "At Zr1, Zr2 and Ti, a coarser mesh of k-points may change the gradient by up to a quarter, or by 0.04 × 10²¹ V/m² where it is small.", "Where the asymmetry is near 1, Vzz's sign and axis say little."]}, "run_times": {"this_property": ["r²SCAN single point with electric field gradients, 2 runs (24 atoms, spin-polarised): 90 s (180 k-points) and 2.8 min (360 k-points) on 16 vCPUs (AMD EPYC).", "r²SCAN single point (24 atoms, 192 k-points, spin-polarised): 2.3 min on 16 vCPUs (AMD EPYC).", "Together these used 1.8 vCPU-hours."]}}